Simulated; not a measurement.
{"material": "amorphous Al₂O₃ on monolayer WSe₂", "family": "amorphous insulators on monolayer channels", "design": {"channel": "WSe2", "host": "Al", "guest": null, "share": 0.4, "nitrogen": 0}, "what": "one periodic stack of amorphous Al₂O₃ and monolayer WSe₂, with two interfaces", "formula": "Al58W12H8O91Se24", "method": "A stack is periodic, with one perfect trigonal prismatic sheet of 12 formula units between the two faces of a film of the insulator. The film was melted and quenched alone by the learned potential PET-MAD, with every mass set to 25 u, and four hydrogens on each face, which extra anions balance (two H₂O in an oxide). Restraints kept it within 21 Å, the anions apart, and each hydrogen on an anion near its face. That potential, with D3's dispersion, laid the sheet on the film and set the stack's height. Then r²SCAN+rVV10 relaxed its atoms for up to about eight steps at Γ, and r²SCAN at one other k-point lined up the sheet and the film's middle by the potentials at their atoms. The insulator's edges are medians over 6 cells of the glass alone, which PET-MAD quenched and r²SCAN relaxed. They are from PBE0 with 1/ε∞ of exact exchange, in one snapshot of PET-MAD's zero-point and 300 K vibrations. The sheet is cut from the 2H crystal, as r²SCAN+rVV10 relaxes that. Its edges are the free sheet's in HSE06, each moved as spin–orbit coupling moves r²SCAN's. The code is our DFT code, but for the crystal, the spin–orbit shifts and the glass's ε∞, which are VASP's.", "check_against_measurements": {"summary": "This method failed its check, against 20 barriers for holes by photoemission on MoS₂ and WS₂ of one or more layers. A change of insulator was 1.31 eV off (root mean square), where 0.5 was allowed and predicting no change gives 1.28. The values were 1.0 eV off, and the worst, one each of TiO₂ and ZnO, 2.5 eV. Three changes of channel on silica were 0.95 eV off, against 0.57. Six conduction edges by internal photoemission were from 0.4 eV too low to 1.4 eV too high. These figures are from before hydrogen was tethered to the anions in the melt. The channel's gap, which the barrier for electrons subtracts, is unchecked, as are the density, the permittivity and the bonds.", "properties": {}}, "caveats": ["The barriers rest on the dipoles of the film's faces, which the potential and the assumed amount of hydrogen set, and the standard errors leave that out. The potential feels no long-range field, and nothing keeps a film unpolarised. So a stack's barriers are for the film's middle, between faces whose own can differ by 2 eV. An insulator that is grown on a sheet may meet it quite differently, and its screening of the sheet's gap isn't included.", "A stack has a gap if r²SCAN gives it over 0.3 eV at its one k-point. The others are averaged in, and the mean is unsound if they are the majority.", "By our own rule, a cell is partly crystallised if its cations' strongest Bragg peak is over half a perfect crystal's. Glassy ones have 0.15 to 0.4 of it, and some lie between.", "The hybrid's gaps of these glasses can miss those of real films by about 2 eV either way. Silica's is 9.9 eV against a measured 8.9 (Afanas'ev and Stesmans, 2000).", "The quick quench leaves defects in some films, such as molecules of water, or silicon with under four anions."], "this_stack": {"electron_barrier_ev": 1.453, "hole_barrier_ev": 4.034, "r2scan_gap_at_one_k_point_ev": 2.294}, "mean_of_all_stacks": {"electron_barrier_ev": 1.333, "hole_barrier_ev": 4.154, "percent_with_a_gap": 100.0}, "partly_crystallised": false, "strongest_bragg_peak_of_the_cations": 0.187, "closest_pair_across_without_hydrogen": {"atoms": "Se–O", "angstrom": 3.14}, "hydrogens_on_no_anion": 0, "quench_ps": 13.8, "structure_from_learned_potential": {"lattice_angstrom": [[11.424, 0.0, 0.0], [-5.712, 9.894, 0.0], [0.0, 0.0, 27.956]], "sites_fractional": [["W", 0.1772, 0.6643, 0.0619], ["Se", 0.8453, 0.3327, 0.0032], ["Se", 0.8449, 0.3323, 0.1214], ["W", 0.3446, 0.0001, 0.0616], ["Se", 0.0115, 0.6658, 0.003], ["Se", 0.0113, 0.6661, 0.1215], ["W", 0.1782, 0.1659, 0.0619], ["Se", 0.8448, 0.8316, 0.0023], ["Se", 0.8445, 0.8327, 0.1213], ["W", 0.3446, 0.4988, 0.062], ["Se", 0.0123, 0.1662, 0.0021], ["Se", 0.0113, 0.1653, 0.1214], ["W", 0.5123, 0.8324, 0.0615], ["Se", 0.1783, 0.4989, 0.0024], ["Se", 0.1782, 0.4988, 0.1216], ["W", 0.5114, 0.3325, 0.0622], ["Se", 0.1778, 0.999, 0.0023], ["Se", 0.1783, 0.9995, 0.1214], ["W", 0.6779, 0.6657, 0.0619], ["Se", 0.3453, 0.3326, 0.0025], ["Se", 0.3446, 0.3324, 0.1216], ["W", 0.8457, 0.9993, 0.0614], ["Se", 0.5113, 0.6651, 0.0023], ["Se", 0.5115, 0.6664, 0.1213], ["W", 0.6781, 0.1653, 0.0621], ["Se", 0.3443, 0.832, 0.0026], ["Se", 0.3443, 0.8325, 0.1203], ["W", 0.8446, 0.4995, 0.0622], ["Se", 0.5121, 0.1664, 0.0026], ["Se", 0.5115, 0.1654, 0.1214], ["W", 0.0114, 0.8329, 0.0619], ["Se", 0.6782, 0.499, 0.0028], ["Se", 0.6781, 0.4995, 0.1216], ["W", 0.0126, 0.3323, 0.062], ["Se", 0.6786, 0.9994, 0.0022], ["Se", 0.6791, 0.9988, 0.1207], ["O", 0.9877, 0.4932, 0.6743], ["Al", 0.0751, 0.9071, 0.5077], ["Al", 0.1327, 0.7239, 0.5745], ["Al", 0.5646, 0.1647, 0.5734], ["Al", 0.8303, 0.5372, 0.2879], ["Al", 0.575, 0.7707, 0.4692], ["O", 0.362, 0.5892, 0.6679], ["Al", 0.7044, 0.342, 0.4827], ["O", 0.1498, 0.3976, 0.6192], ["Al", 0.2378, 0.9867, 0.324], ["O", 0.574, 0.2437, 0.7932], ["O", 0.816, 0.6841, 0.2843], ["Al", 0.8711, 0.1448, 0.597], ["Al", 0.5785, 0.9427, 0.6392], ["O", 0.9007, 0.9518, 0.6912], ["Al", 0.3954, 0.8951, 0.512], ["O", 0.4303, 0.5739, 0.4646], ["Al", 0.4001, 0.5503, 0.7255], ["O", 0.7502, 0.174, 0.8312], ["O", 0.5386, 0.9307, 0.7687], ["O", 0.8904, 0.4617, 0.4853], ["O", 0.6963, 0.4233, 0.4289], ["O", 0.7383, 0.9888, 0.6137], ["O", 0.4961, 0.2254, 0.6932], ["Al", 0.5079, 0.3066, 0.4224], ["Al", 0.6899, 0.6606, 0.5673], ["Al", 0.079, 0.6711, 0.6896], ["O", 0.7461, 0.7001, 0.6822], ["O", 0.7078, 0.275, 0.5411], ["O", 0.2733, 0.7311, 0.7988], ["O", 0.2892, 0.3208, 0.514], ["Al", 0.3374, 0.7299, 0.6561], ["O", 0.1815, 0.7063, 0.6324], ["O", 0.7014, 0.1956, 0.4536], ["O", 0.0055, 0.404, 0.7605], ["O", 0.9811, 0.5747, 0.3172], ["O", 0.7822, 0.9864, 0.7663], ["Al", 0.1065, 0.3295, 0.4132], ["O", 0.0241, 0.6343, 0.7537], ["O", 0.5259, 0.46, 0.3893], ["Al", 0.4838, 0.7065, 0.5585], ["Al", 0.289, 0.4681, 0.5018], ["Al", 0.9142, 0.3241, 0.7011], ["O", 0.0404, 0.9405, 0.7535], ["O", 0.5697, 0.739, 0.4008], ["O", 0.0441, 0.8046, 0.6837], ["Al", 0.6548, 0.5849, 0.7283], ["O", 0.329, 0.9473, 0.2861], ["Al", 0.1014, 0.3214, 0.7585], ["Al", 0.8742, 0.8002, 0.3291], ["O", 0.3189, 0.557, 0.5562], ["O", 0.3211, 0.1893, 0.4165], ["O", 0.8231, 0.4718, 0.8252], ["Al", 0.2578, 0.0118, 0.4377], ["O", 0.8407, 0.6908, 0.3818], ["O", 0.8104, 0.6897, 0.7661], ["O", 0.5544, 0.6721, 0.7532], ["O", 0.3206, 0.3323, 0.6345], ["Al", 0.8874, 0.0511, 0.4863], ["Al", 0.8572, 0.5649, 0.7723], ["O", 0.8583, 0.1441, 0.5324], ["O", 0.0547, 0.8853, 0.3394], ["O", 0.0124, 0.1188, 0.6079], ["O", 0.7779, 0.4133, 0.2427], ["O", 0.818, 0.9137, 0.3504], ["Al", 0.0227, 0.4418, 0.6183], ["O", 0.4734, 0.4461, 0.7165], ["Al", 0.1472, 0.5773, 0.7644], ["O", 0.2846, 0.8738, 0.559], ["O", 0.2521, 0.4846, 0.7604], ["Al", 0.9087, 0.8041, 0.7167], ["O", 0.581, 0.1713, 0.2815], ["O", 0.4111, 0.1698, 0.5705], ["O", 0.7109, 0.9615, 0.4702], ["Al", 0.7596, 0.851, 0.6536], ["O", 0.2428, 0.6975, 0.7158], ["O", 0.052, 0.1764, 0.7876], ["O", 0.3161, 0.9816, 0.7351], ["O", 0.6354, 0.7348, 0.5229], ["Al", 0.9005, 0.5656, 0.5334], ["O", 0.8527, 0.6496, 0.9071], ["O", 0.2692, 0.9432, 0.3803], ["O", 0.7075, 0.3483, 0.8967], ["O", 0.0512, 0.6455, 0.414], ["O", 0.0349, 0.7352, 0.524], ["Al", 0.3815, 0.2878, 0.6858], ["Al", 0.4892, 0.9858, 0.2718], ["O", 0.5144, 0.2782, 0.4839], ["Al", 0.442, 0.5514, 0.4046], ["O", 0.0732, 0.897, 0.4424], ["O", 0.1391, 0.4382, 0.4678], ["Al", 0.9596, 0.0403, 0.7504], ["Al", 0.8634, 0.514, 0.8865], ["O", 0.5226, 0.9439, 0.39], ["Al", 0.3437, 0.4897, 0.6131], ["O", 0.245, 0.0527, 0.4994], ["Al", 0.9636, 0.9603, 0.5813], ["Al", 0.5317, 0.2577, 0.323], ["O", 0.555, 0.0885, 0.6291], ["O", 0.9736, 0.1543, 0.436], ["O", 0.0269, 0.4184, 0.3899], ["Al", 0.3623, 0.2232, 0.5163], ["O", 0.2795, 0.4037, 0.3888], ["O", 0.1022, 0.9392, 0.5755], ["Al", 0.0193, 0.7764, 0.3969], ["O", 0.7527, 0.5599, 0.547], ["Al", 0.6425, 0.8978, 0.3635], ["O", 0.0073, 0.5114, 0.9032], ["O", 0.0323, 0.2567, 0.699], ["Al", 0.6998, 0.2912, 0.8348], ["O", 0.7225, 0.4637, 0.7309], ["O", 0.7436, 0.2162, 0.7271], ["Al", 0.1345, 0.2436, 0.6507], ["Al", 0.6398, 0.1202, 0.3982], ["O", 0.2688, 0.6883, 0.3685], ["O", 0.4489, 0.7809, 0.5044], ["O", 0.5315, 0.5999, 0.5971], ["O", 0.4352, 0.8977, 0.6832], ["Al", 0.7068, 0.0909, 0.7781], ["Al", 0.7061, 0.5216, 0.3807], ["Al", 0.3453, 0.8453, 0.3966], ["O", 0.3327, 0.905, 0.4563], ["Al", 0.4255, 0.0496, 0.6777], ["Al", 0.1715, 0.984, 0.7084], ["Al", 0.2602, 0.2441, 0.3669], ["O", 0.2078, 0.1627, 0.6973], ["O", 0.4581, 0.799, 0.6052], ["Al", 0.63, 0.2875, 0.7358], ["O", 0.5295, 0.9517, 0.2166], ["Al", 0.3624, 0.8598, 0.7491], ["O", 0.3396, 0.1865, 0.3227], ["Al", 0.0933, 0.5817, 0.3592], ["O", 0.6254, 0.8561, 0.6834], ["O", 0.5463, 0.201, 0.3803], ["O", 0.0106, 0.5441, 0.5731], ["O", 0.7625, 0.0904, 0.37], ["O", 0.0857, 0.1886, 0.3589], ["Al", 0.0233, 0.496, 0.4468], ["Al", 0.9147, 0.084, 0.3755], ["Al", 0.7011, 0.1071, 0.5052], ["O", 0.6772, 0.4283, 0.3256], ["O", 0.5429, 0.0328, 0.5328], ["O", 0.2756, 0.013, 0.6491], ["O", 0.8804, 0.278, 0.6299], ["Al", 0.6266, 0.8477, 0.7455], ["O", 0.8174, 0.8122, 0.5984], ["O", 0.9532, 0.9632, 0.5164], ["O", 0.5733, 0.8997, 0.3037], ["Al", 0.2724, 0.0099, 0.5879], ["H", 0.4601, 0.9128, 0.1926], ["H", 0.5981, 0.8648, 0.2763], ["H", 0.8344, 0.4217, 0.216], ["H", 0.6588, 0.2399, 0.2622], ["H", 0.292, 0.7445, 0.8324], ["H", 0.0135, 0.4333, 0.8946], ["H", 0.693, 0.2894, 0.9234], ["H", 0.8764, 0.7272, 0.8877]]}, "structure_after_r2scan": {"lattice_angstrom": [[11.424, 0.0, 0.0], [-5.712, 9.894, 0.0], [0.0, 0.0, 27.956]], "sites_fractional": [["W", 0.1865, 0.6631, 0.0614], ["Se", 0.8548, 0.331, 0.0026], ["Se", 0.855, 0.3314, 0.1213], ["W", 0.3545, 0.9987, 0.0614], ["Se", 0.0216, 0.665, 0.0019], ["Se", 0.0213, 0.6647, 0.1217], ["W", 0.1882, 0.1647, 0.0616], ["Se", 0.8551, 0.8312, 0.0018], ["Se", 0.8551, 0.8318, 0.1213], ["W", 0.3549, 0.4984, 0.0617], ["Se", 0.0222, 0.1651, 0.0017], ["Se", 0.0216, 0.1644, 0.1213], ["W", 0.5226, 0.8319, 0.0614], ["Se", 0.1883, 0.4977, 0.0017], ["Se", 0.1881, 0.4978, 0.1215], ["W", 0.5218, 0.3317, 0.062], ["Se", 0.1877, 0.998, 0.0017], ["Se", 0.1883, 0.9982, 0.1214], ["W", 0.6882, 0.6649, 0.0617], ["Se", 0.3553, 0.3317, 0.0021], ["Se", 0.3548, 0.3316, 0.1215], ["W", 0.8553, 0.9983, 0.0613], ["Se", 0.5217, 0.6647, 0.0018], ["Se", 0.5217, 0.6654, 0.1214], ["W", 0.6878, 0.1638, 0.0619], ["Se", 0.3543, 0.8309, 0.0019], ["Se", 0.3536, 0.8306, 0.1201], ["W", 0.8548, 0.499, 0.0618], ["Se", 0.522, 0.1653, 0.0021], ["Se", 0.5213, 0.1644, 0.1216], ["W", 0.0217, 0.8313, 0.0617], ["Se", 0.6876, 0.4983, 0.0022], ["Se", 0.6881, 0.4987, 0.1217], ["W", 0.0224, 0.3314, 0.0617], ["Se", 0.6886, 0.9985, 0.0015], ["Se", 0.6897, 0.9979, 0.1211], ["O", 0.9858, 0.4929, 0.674], ["Al", 0.0739, 0.9085, 0.5079], ["Al", 0.1318, 0.7233, 0.5744], ["Al", 0.5631, 0.1651, 0.5738], ["Al", 0.8275, 0.5379, 0.2879], ["Al", 0.5726, 0.7723, 0.4692], ["O", 0.3606, 0.5888, 0.6676], ["Al", 0.7022, 0.3442, 0.4828], ["O", 0.1475, 0.397, 0.6187], ["Al", 0.2355, 0.9879, 0.324], ["O", 0.5726, 0.2446, 0.7932], ["O", 0.8132, 0.6846, 0.2848], ["Al", 0.8684, 0.1448, 0.597], ["Al", 0.577, 0.9423, 0.6395], ["O", 0.8989, 0.9512, 0.6914], ["Al", 0.394, 0.8963, 0.5122], ["O", 0.4271, 0.5738, 0.4647], ["Al", 0.3983, 0.5499, 0.7253], ["O", 0.7458, 0.1719, 0.8317], ["O", 0.5365, 0.9306, 0.7686], ["O", 0.8887, 0.4627, 0.485], ["O", 0.6942, 0.4251, 0.4289], ["O", 0.7365, 0.988, 0.6137], ["O", 0.4934, 0.2244, 0.6935], ["Al", 0.5059, 0.3085, 0.4223], ["Al", 0.687, 0.6597, 0.5667], ["Al", 0.0773, 0.6706, 0.6896], ["O", 0.7439, 0.6993, 0.682], ["O", 0.7055, 0.2751, 0.5408], ["O", 0.2704, 0.7302, 0.7991], ["O", 0.2871, 0.3215, 0.5148], ["Al", 0.3356, 0.7293, 0.6561], ["O", 0.1799, 0.706, 0.6323], ["O", 0.6985, 0.1973, 0.4536], ["O", 0.0033, 0.4029, 0.7605], ["O", 0.9781, 0.5776, 0.3181], ["O", 0.7803, 0.9859, 0.7668], ["Al", 0.1044, 0.3298, 0.413], ["O", 0.0217, 0.6332, 0.7533], ["O", 0.5239, 0.4622, 0.3894], ["Al", 0.4815, 0.7066, 0.5582], ["Al", 0.2862, 0.4683, 0.5021], ["Al", 0.9124, 0.3242, 0.7012], ["O", 0.0382, 0.9389, 0.7536], ["O", 0.5662, 0.7407, 0.401], ["O", 0.042, 0.8036, 0.6837], ["Al", 0.6528, 0.5842, 0.7283], ["O", 0.3285, 0.9491, 0.2868], ["Al", 0.0996, 0.3206, 0.7584], ["Al", 0.872, 0.8017, 0.3293], ["O", 0.3159, 0.558, 0.5562], ["O", 0.3189, 0.191, 0.4166], ["O", 0.8214, 0.4709, 0.8249], ["Al", 0.2564, 0.0137, 0.4379], ["O", 0.839, 0.6932, 0.3824], ["O", 0.8078, 0.6891, 0.766], ["O", 0.5525, 0.6715, 0.753], ["O", 0.3182, 0.3316, 0.6346], ["Al", 0.8837, 0.0506, 0.4865], ["Al", 0.8554, 0.5649, 0.7725], ["O", 0.8556, 0.1444, 0.5325], ["O", 0.0527, 0.8863, 0.3394], ["O", 0.0096, 0.1186, 0.6077], ["O", 0.7768, 0.4124, 0.2437], ["O", 0.8161, 0.9151, 0.3511], ["Al", 0.0204, 0.4409, 0.6181], ["O", 0.4714, 0.4454, 0.7162], ["Al", 0.1448, 0.5764, 0.7646], ["O", 0.2822, 0.8743, 0.559], ["O", 0.2502, 0.4841, 0.76], ["Al", 0.9063, 0.8031, 0.7168], ["O", 0.5794, 0.1725, 0.2816], ["O", 0.4092, 0.1697, 0.5706], ["O", 0.7076, 0.9623, 0.4701], ["Al", 0.7579, 0.8507, 0.6538], ["O", 0.2409, 0.6968, 0.7158], ["O", 0.0504, 0.1755, 0.7874], ["O", 0.3133, 0.9802, 0.7351], ["O", 0.6329, 0.7352, 0.5226], ["Al", 0.899, 0.5661, 0.5334], ["O", 0.8703, 0.658, 0.9056], ["O", 0.2663, 0.9445, 0.3805], ["O", 0.7068, 0.3499, 0.8963], ["O", 0.0494, 0.6467, 0.4144], ["O", 0.0334, 0.7363, 0.5246], ["Al", 0.3788, 0.2866, 0.6859], ["Al", 0.488, 0.9869, 0.2716], ["O", 0.5121, 0.28, 0.4838], ["Al", 0.4399, 0.5532, 0.4047], ["O", 0.0722, 0.8975, 0.4426], ["O", 0.1368, 0.4386, 0.468], ["Al", 0.9572, 0.0381, 0.7512], ["Al", 0.8646, 0.5137, 0.8863], ["O", 0.5207, 0.9467, 0.3896], ["Al", 0.3405, 0.4887, 0.6128], ["O", 0.2435, 0.0546, 0.4993], ["Al", 0.9602, 0.9599, 0.5811], ["Al", 0.5293, 0.2586, 0.3229], ["O", 0.553, 0.088, 0.6292], ["O", 0.9704, 0.155, 0.4364], ["O", 0.0256, 0.4201, 0.3899], ["Al", 0.3608, 0.2245, 0.5168], ["O", 0.2776, 0.4055, 0.3887], ["O", 0.1008, 0.9424, 0.5753], ["Al", 0.0179, 0.778, 0.3967], ["O", 0.7496, 0.559, 0.5457], ["Al", 0.6406, 0.8999, 0.3636], ["O", 0.0066, 0.5076, 0.9031], ["O", 0.0312, 0.2578, 0.6987], ["Al", 0.6975, 0.2909, 0.8352], ["O", 0.7209, 0.4637, 0.7306], ["O", 0.7414, 0.2155, 0.7274], ["Al", 0.1321, 0.2432, 0.6505], ["Al", 0.6383, 0.1226, 0.398], ["O", 0.267, 0.6904, 0.3686], ["O", 0.4456, 0.7808, 0.5043], ["O", 0.5278, 0.5971, 0.5961], ["O", 0.4329, 0.8967, 0.6832], ["Al", 0.7044, 0.0901, 0.7785], ["Al", 0.7042, 0.5235, 0.3807], ["Al", 0.3437, 0.8477, 0.3966], ["O", 0.3323, 0.9077, 0.4563], ["Al", 0.4231, 0.0485, 0.678], ["Al", 0.169, 0.983, 0.7086], ["Al", 0.2587, 0.2462, 0.3668], ["O", 0.2051, 0.1614, 0.6971], ["O", 0.4569, 0.7988, 0.6052], ["Al", 0.628, 0.2875, 0.7358], ["O", 0.5304, 0.952, 0.2172], ["Al", 0.3599, 0.8586, 0.7497], ["O", 0.3374, 0.1882, 0.3229], ["Al", 0.0915, 0.5833, 0.3593], ["O", 0.6245, 0.8566, 0.6838], ["O", 0.5442, 0.2029, 0.3803], ["O", 0.0095, 0.5438, 0.5727], ["O", 0.7611, 0.0925, 0.3701], ["O", 0.0837, 0.1911, 0.3596], ["Al", 0.0222, 0.4972, 0.4468], ["Al", 0.9123, 0.0853, 0.3758], ["Al", 0.6994, 0.1104, 0.5053], ["O", 0.6741, 0.4295, 0.3258], ["O", 0.5413, 0.0334, 0.5331], ["O", 0.2734, 0.0119, 0.6492], ["O", 0.8777, 0.2776, 0.63], ["Al", 0.6248, 0.8474, 0.7458], ["O", 0.8146, 0.811, 0.5982], ["O", 0.9499, 0.9624, 0.5161], ["O", 0.5719, 0.9005, 0.3038], ["Al", 0.2703, 0.0101, 0.5882], ["H", 0.4656, 0.9164, 0.1916], ["H", 0.5989, 0.8685, 0.2762], ["H", 0.8276, 0.4213, 0.2153], ["H", 0.6576, 0.2408, 0.2624], ["H", 0.2822, 0.7451, 0.8329], ["H", 0.0068, 0.4244, 0.8984], ["H", 0.6835, 0.2937, 0.9243], ["H", 0.8296, 0.7015, 0.8887]]}, "definitions": "The barrier for holes is the channel's valence edge less the insulator's, and that for electrons is the insulator's conduction edge less the channel's. By our own rule, the glass's valence edge passes over one filled level for every 20 anions, which in oxides usually puts it 0.2 to 0.7 eV under the highest, and with nitrogen can put it further. Its conduction edge passes over up to as many empty levels that are spread over fewer than ten atoms.", "run_times": ["r²SCAN and HSE06 on the channel in our DFT code, 2 runs (3 to 12 atoms): 24 to 45 s each on 16 vCPUs (AMD EPYC, Intel Xeon).", "melt, quench and vibrations of the glass with PET-MAD, 6 runs (125 atoms): 1,840 to 2,189 s each on 4 vCPUs (Intel Xeon).", "r²SCAN relaxation of the glass in our DFT code, 6 runs (125 atoms): 111 to 282 s each on 16 vCPUs (AMD EPYC, Intel Xeon).", "levels of the glass in our DFT code, once with HSE06 and twice with dielectric-dependent PBE0, 6 runs (125 atoms): 141 to 354 s each on 16 vCPUs (AMD EPYC, Intel Xeon).", "melt and quench of the film with PET-MAD, 16 runs (157 atoms): 1,715 to 5,771 s each on 4 vCPUs (AMD EPYC).", "relaxation of the sheet on the film with PET-MAD and D3, 16 runs (193 atoms): 597 to 921 s each on 4 vCPUs (AMD EPYC).", "r²SCAN+rVV10 relaxation of the stack in our DFT code, 16 runs (193 atoms): 70 to 779 s each on 16 vCPUs (AMD EPYC, Intel Xeon)."]}